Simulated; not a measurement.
{"formula": "K2MnF6", "space_group": "P6_3mc", "property": "surface energy and band edges", "of": {"face": "(1 0 -1 1)", "terminations": ["K, with F at 0.15 Å beneath it as cut", "K, with 3 F at 0.28 Å beneath it as cut"]}, "method": {"name": "r²SCAN+U (U = 1.7 eV on Mn) on a slab", "program": "dft"}, "notes": ["The cut breaks 30.3 K–F (2.81 to 3.01 Å) bonds per nm², for the two new faces together.", "The slab's two sides differ, so its energy and stress are their means, and any pair of numbers is in the order of the terminations.", "With a U, the d or f electrons at a face may have several states, and no other was sought.", "The slab is bare and stoichiometric. A learned potential (PET-OMat) chose its cut.", "The remaining notes are on the crystal's structure and ground state.", "In our tests on five chlorides and bromides, the gap in r²SCAN with a U was up to 1.5 eV too narrow. We have tested no fluoride, whose gap may be several eV too narrow.", "r²SCAN+U can choose the wrong magnetic order, or give one to a crystal that really has none."], "caution": "Some of these results are doubtful; see the notes after them.", "values": {"mean_surface_energy_J_per_m2": null, "ionisation_energy_eV": null, "electron_affinity_eV": null}, "structure": {"cell": {"a": 5.679, "c": 9.236}, "sites": [["K", "2a", 0, 0, 0], ["K", "2b", "1/3", "2/3", 0.2271], ["Mn", "2b", "1/3", "2/3", 0.8443], ["F", "6c", 0.1794, 0.8206, 0.7362], ["F", "6c", 0.4825, 0.5175, 0.9592]], "relaxed_in": "r²SCAN+U (U = 1.7 eV on Mn)", "starting_structure": "a calculated one from the Materials Project", "slab": {"atoms": 90, "thickness_A": 21.7, "surface_cell": {"a": 5.68, "b": 10.84, "gamma": 74.8}}}, "ground_state": {"method": "r²SCAN+U", "program": "dft", "energy_above_hull_meV_per_atom": 0, "magnetic_order": "ferromagnetic", "kind_of_order_is_decided_in_this_method": false}, "notes_on_the_results": {"notes": ["As cut, the slab has an electric field inside, from a polar cut or from charge that passes between its sides, and it wasn't relaxed. Another termination of this face needn't have one. Such a field tilts a slab's levels, and makes its energy depend on its thickness. So its figures are unreliable, and none is given as a value.", "The remaining notes are on the crystal's structure and ground state.", "The magnetic order is undecided, since the lowest states are too close to rank with confidence.", "The gap depends on the order: in r²SCAN+U and on the same k-points, another state, with opposed spins and no net moment, has a gap that is 0.07 eV wider."], "on_the_method": {"known_error": "None applies, since it gives no value."}}, "run_times": {"this_property": ["The learned potential PET-OMat, first guess at the structure, which DFT may not use (18 atoms): 11 s on 4 vCPUs (AMD EPYC).", "The learned potential PET-OMat, screening and relaxations of candidate slabs, 6 runs: from 65 s (at most 96 atoms, 1 face) to 5.5 min (at most 96 atoms, 10 faces) on 16 vCPUs, summing to 15 min.", "r²SCAN+U single point, 9 runs (spin-polarised, cell with vacuum): from 24 s (54 atoms, 6 k-points) to 2.4 min (108 atoms, 8 k-points) on 16 vCPUs (AMD EPYC), summing to 11 min.", "r²SCAN+U single point, 5 runs (18 atoms, spin-polarised): from 18 s (48 k-points) to 41 s (60 k-points) on 4 vCPUs (AMD EPYC), summing to 2.4 min.", "r²SCAN+U relaxation in a fixed cell, 4 runs (spin-polarised, cell with vacuum, 5 steps): from 72 s (72 atoms, 4 k-points) to 1.9 min (108 atoms, 4 k-points) on 16 vCPUs, summing to 6.4 min.", "r²SCAN+U single point with band energies, 2 runs (spin-polarised, cell with vacuum): 3.7 min (90 atoms, 12 k-points, bands at 18 k-points) and 4.4 min (108 atoms, 9 k-points, bands at 12 k-points) on 16 vCPUs (AMD EPYC).", "r²SCAN+U single point with band energies, 2 runs (18 atoms, bands at 1 k-point, spin-polarised): 14 s (32 k-points) and 15 s (48 k-points) on 4 vCPUs (AMD EPYC).", "HSE06 single point, 3 runs (spin-polarised): from 29 s (18 atoms, 32 k-points) to 5.3 min (72 atoms, 4 k-points, cell with vacuum) on 16 vCPUs (AMD EPYC), summing to 8.7 min.", "Together these used 13 vCPU-hours.", "These runs were for 5 cuts of its faces together."]}}